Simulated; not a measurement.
{"series": "Exchange of OtBu in Zn(OtBu)2 with a co-reactant, in the gas", "what_changes": "the co-reactant", "about": "These values are gathered from the members' own records, and the series may have further members that aren't given here. A pair of members is compared in the methods that have both. The methods disagree on it if two put it in opposite orders, each by more than any stated margin, and it's otherwise too close to tell if one is within that margin. Signs are counted likewise. A percentage is null where the mean size is within the margin. Agreement between methods doesn't show that they're right.", "quantities": [{"quantity": "the reaction's enthalpy at 298 K, in kJ/mol", "methods_and_checks": ["Single points, in Gaussian bases, on PBE0-D3(BJ) structures, with shared vibrational and spin–orbit terms. CCSD(T) is in a triple-zeta basis, with MP2's correction to quadruple zeta. A member may never have been made. The check that follows covers only the members that are marked as within it. On 30 measured exchange enthalpies (nearly all the mean, per ligand, of replacing all of a centre's halides, methyls or hydrides with HF or water), ωB97M-V is off by a mean of 5 kJ/mol (11%), and passes the marks that were set beforehand."], "members": [{"member": "HF, which leaves F on the centre and gives H–OtBu", "ωB97M-V": -30.7, "PBE0-D3(BJ)": -28.7, "r²SCAN-D4": -29.1, "ωB97M(2)": -25.4, "CCSD(T)": -16.6}, {"member": "NH3, which leaves NH2 on the centre and gives H–OtBu", "ωB97M-V": 17.6, "PBE0-D3(BJ)": 17.6, "r²SCAN-D4": 22.4, "ωB97M(2)": 21.2, "CCSD(T)": 24.0}, {"member": "H2O, which leaves OH on the centre and gives H–OtBu", "ωB97M-V": 0.6, "PBE0-D3(BJ)": 1.3, "r²SCAN-D4": 2.4, "ωB97M(2)": 3.3, "CCSD(T)": 9.1}, {"member": "H2S, which leaves SH on the centre and gives H–OtBu", "ωB97M-V": -55.9, "PBE0-D3(BJ)": -60.7, "r²SCAN-D4": -52.8, "ωB97M(2)": -51.2, "CCSD(T)": -45.4}], "agreement": {"margin": 4.0, "all methods": {"on_each_member's_sign": {"agree": 3, "disagree": 0, "too_close_to_tell": 1}, "on_each_pair's_order": {"agree": 6, "disagree": 0}}, "PBE0-D3(BJ) against ωB97M-V": {"on_each_member's_sign": {"agree": 3, "disagree": 0, "too_close_to_tell": 1}, "on_each_pair's_order": {"agree": 6, "disagree": 0}, "mean_difference": -0.525, "mean_absolute_difference_as_percent_of_the_mean_size": 7.2, "mean_absolute_difference_in_changes_between_members_as_percent_of_their_mean_size": 8.4}, "r²SCAN-D4 against ωB97M-V": {"on_each_member's_sign": {"agree": 3, "disagree": 0, "too_close_to_tell": 1}, "on_each_pair's_order": {"agree": 6, "disagree": 0}, "mean_difference": 2.82, "mean_absolute_difference_as_percent_of_the_mean_size": 10.8, "mean_absolute_difference_in_changes_between_members_as_percent_of_their_mean_size": 4.3}, "ωB97M(2) against ωB97M-V": {"on_each_member's_sign": {"agree": 3, "disagree": 0, "too_close_to_tell": 1}, "on_each_pair's_order": {"agree": 6, "disagree": 0}, "mean_difference": 4.07, "mean_absolute_difference_as_percent_of_the_mean_size": 15.6, "mean_absolute_difference_in_changes_between_members_as_percent_of_their_mean_size": 3.5}, "CCSD(T) against ωB97M-V": {"on_each_member's_sign": {"agree": 3, "disagree": 0, "too_close_to_tell": 1}, "on_each_pair's_order": {"agree": 6, "disagree": 0}, "mean_difference": 9.88, "mean_absolute_difference_as_percent_of_the_mean_size": 37.7, "mean_absolute_difference_in_changes_between_members_as_percent_of_their_mean_size": 10.0}}}, {"quantity": "the saddle point's enthalpy over the separate reactants at 298 K, in kJ/mol", "methods_and_checks": ["Single points, in Gaussian bases, on PBE0-D3(BJ) structures, with shared vibrational and spin–orbit terms. CCSD(T) is in a triple-zeta basis, with MP2's correction to quadruple zeta. A member may never have been made. The check that follows covers only the members that are marked as within it. A check on 9 measured activation energies (of β-hydride elimination from alkyls of B, Al and Ga, and of the decay of SiH4, Si2H6 and GeH4) missed its marks, as only 5 gave a saddle in PBE0. With ωB97M-V added for such saddles, 9 of the same cases give one, and ωB97M-V is off by a mean of 10 kJ/mol (6.3%), and most on Si2H6, whose saddle lies under its products. Its changes between like molecules are 83% off, and too few are clear for a verdict. Any complex of the two reactants isn't calculated here. Where a Lewis acid meets a base such as NH3 or H2O, the barrier from their complex can be higher by 100 kJ/mol or more."], "members": [{"member": "HF, which leaves F on the centre and gives H–OtBu", "note": "The saddle lies below the separate reactants, which first bind to each other. In enthalpy the saddle lies below the separate products, so parting those takes more than this barrier.", "ωB97M-V": -53.0, "PBE0-D3(BJ)": -54.7, "r²SCAN-D4": -61.5, "ωB97M(2)": -47.9, "CCSD(T)": -50.7}, {"member": "NH3, which leaves NH2 on the centre and gives H–OtBu", "note": "The saddle lies below the separate reactants, which first bind to each other. In enthalpy the saddle lies below the separate products, so parting those takes more than this barrier.", "ωB97M-V": -4.4, "PBE0-D3(BJ)": -11.6, "r²SCAN-D4": -9.5, "ωB97M(2)": -0.7, "CCSD(T)": -7.4}, {"member": "H2O, which leaves OH on the centre and gives H–OtBu", "note": "The saddle lies below the separate reactants, which first bind to each other. In enthalpy the saddle lies below the separate products, so parting those takes more than this barrier.", "ωB97M-V": -24.1, "PBE0-D3(BJ)": -28.0, "r²SCAN-D4": -30.7, "ωB97M(2)": -20.2, "CCSD(T)": -26.6}, {"member": "H2S, which leaves SH on the centre and gives H–OtBu", "note": "The saddle lies below the separate reactants, which first bind to each other.", "ωB97M-V": -15.4, "PBE0-D3(BJ)": -28.5, "r²SCAN-D4": -28.5, "ωB97M(2)": -13.8, "CCSD(T)": -16.3}], "agreement": {"margin": 4.0, "all methods": {"on_each_member's_sign": {"agree": 3, "disagree": 0, "too_close_to_tell": 1}, "on_each_pair's_order": {"agree": 5, "disagree": 0, "too_close_to_tell": 1}}, "PBE0-D3(BJ) against ωB97M-V": {"on_each_member's_sign": {"agree": 4, "disagree": 0}, "on_each_pair's_order": {"agree": 5, "disagree": 0, "too_close_to_tell": 1}, "mean_difference": -6.47, "mean_absolute_difference_as_percent_of_the_mean_size": 26.7, "mean_absolute_difference_in_changes_between_members_as_percent_of_their_mean_size": 24.3}, "r²SCAN-D4 against ωB97M-V": {"on_each_member's_sign": {"agree": 4, "disagree": 0}, "on_each_pair's_order": {"agree": 5, "disagree": 0, "too_close_to_tell": 1}, "mean_difference": -8.32, "mean_absolute_difference_as_percent_of_the_mean_size": 34.4, "mean_absolute_difference_in_changes_between_members_as_percent_of_their_mean_size": 16.8}, "ωB97M(2) against ωB97M-V": {"on_each_member's_sign": {"agree": 3, "disagree": 0, "too_close_to_tell": 1}, "on_each_pair's_order": {"agree": 6, "disagree": 0}, "mean_difference": 3.58, "mean_absolute_difference_as_percent_of_the_mean_size": 14.8, "mean_absolute_difference_in_changes_between_members_as_percent_of_their_mean_size": 6.9}, "CCSD(T) against ωB97M-V": {"on_each_member's_sign": {"agree": 4, "disagree": 0}, "on_each_pair's_order": {"agree": 6, "disagree": 0}, "mean_difference": -1.03, "mean_absolute_difference_as_percent_of_the_mean_size": 9.0, "mean_absolute_difference_in_changes_between_members_as_percent_of_their_mean_size": 11.3}}}]}